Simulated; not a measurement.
{"formula": "LiNiF4", "space_group": "P2_1/c", "property": "relaxed structure and formation energy", "method": {"name": "r²SCAN+U (U = 2.4 eV on Ni)", "program": "dft", "known_error": "On oxides and halides with a U in our tests, it missed measured formation enthalpies by 0.03 eV per atom and volumes by 1% on average. Its competing phases and elements may have used any of our builds. Put on one zero, their energies agreed within 0.13 meV per atom in nine of ten, but about one magnetic run in fifty ended in another state."}, "notes": ["A learned potential took the relaxation's first steps, and DFT finished it. No distortion of lower symmetry was looked for, except any that an order of spins or orbitals brings, so the crystal may be unstable against one.", "The hull is built from a list of measured and predicted phases of these elements, in the same method. Most of those were relaxed by a learned potential and then loosely by DFT, which in a few left the potential's cell as it was.", "The energies of the metals with a U, and of O₂, F₂ and Cl₂, each have a shift that is fitted to measured formation enthalpies.", "In our tests on fluorides of Cr and Co, the method favoured the metal's higher valence by about 0.2 eV per metal atom, which bears on the energy above the hull.", "A label such as F1 counts that element's sites, in the structure's order.", "The formation energy is relative to bcc Li, Ni's fitted energy and F₂'s fitted energy.", "In our tests on five chlorides and bromides, the gap in r²SCAN with a U was up to 1.5 eV too narrow. We have tested no fluoride, whose gap may be several eV too narrow.", "r²SCAN+U can choose the wrong magnetic order, or give one to a crystal that really has none."], "caution": "Some of these results are doubtful; see the notes after them.", "structure": {"cell": {"a": 5.329, "b": 4.53, "c": 5.463, "beta": 112.94}, "sites": [["Li", "2a", 0, 0, 0], ["Ni", "2d", 0.5, 0, 0.5], ["F", "4e", 0.1748, 0.1781, 0.3611], ["F", "4e", 0.3566, 0.7205, 0.65]], "relaxed_in": "r²SCAN+U (U = 2.4 eV on Ni)", "before_relaxation": {"source": "a calculated one from the Open Quantum Materials Database", "space_group": "P2_1/c", "cell": {"a": 5.223, "b": 4.431, "c": 5.359, "beta": 113.02}, "sites": [["Li", "2a", 0, 0, 0], ["Ni", "2d", 0.5, 0, 0.5], ["F", "4e", 0.1643, 0.1875, 0.3589], ["F", "4e", 0.3522, 0.7163, 0.6548]]}}, "values": {"formation_energy_eV_per_atom": -2.341, "energy_above_hull_meV_per_atom": 4, "band_gap_eV": 1.32, "gap_is_direct": false, "least_direct_gap_eV": 1.49, "density_g_per_cm3": 3.87, "volume_Å3_per_atom": 10.12, "magnetic_order": "ferromagnetic", "kind_of_order_is_decided_in_this_method": false, "net_moment_μB_per_formula_unit": 1.0, "dimensions_of_bonding": 3, "is_polar": false, "nearest_neighbours_Å": {"Ni–F": 1.79, "Li–F": 1.99}, "neighbours": {"Li": "6 F (2 at 1.99, 2 at 2.02 and 2 at 2.03 Å) [LiF₆ octahedron, angles 78 to 102°]", "Ni": "6 F (2 at 1.79, 2 at 1.83 and 2 at 2.02 Å) [NiF₆ octahedron, uneven bonds, angles 83 to 97°]", "F1": "1 Ni at 1.79 Å and 2 Li at 1.99 and 2.03 Å", "F2": "2 Ni at 1.83 and 2.02 Å and 1 Li at 2.02 Å"}, "shortest_distances_of_other_pairs_Å": {"Li–Ni": 2.98, "Li–Li": 3.55, "Ni–Ni": 3.55}, "lowest_mixture_of_other_formulas": [{"formula": "Li2NiF6", "space_group": "P321", "share_of_atoms": 0.75, "formation_energy_eV_per_atom": -2.357, "structure_is_by_analogy": true}, {"formula": "NiF2", "space_group": "P4_2/mnm", "share_of_atoms": 0.25, "formation_energy_eV_per_atom": -2.309, "structure_is_from": "the Materials Project"}], "energy_above_that_mixture_meV_per_atom": 4}, "notes_on_the_results": {"notes": ["Through its 6 F, Li shares edges with 2 Ni, and corners with 4 Li (Li–F–Li 124°) and 4 Ni. Through its 6 F, Ni shares edges with 2 Li, and corners with 4 Li and 4 Ni (Ni–F–Ni 134°).", "Another structure of this formula, one built by analogy in space group P2_1/c too, lies 3 meV per atom above the crystal, which counts as a tie, and has nearly the same volume.", "The relaxed crystal is itself among the listed phases, one built by analogy with a form of LiCoF₄.", "The magnetic order is undecided, since the lowest states are too close to rank with confidence.", "The gap depends on the order: in r²SCAN+U and on the same k-points, another state, with opposed spins and no net moment, has a gap that is 0.16 eV wider.", "Occupations of the d shells' natural orbitals, out of 1 for each spin, with U = 2.4 eV on Ni: Ni, majority 1.00 × 3, 0.98, 0.50 and minority 1.00 × 3, 0.31, 0.16.", "The electrons with a U may settle in several states, and this is the lowest that a search found in this cell.", "The band gap is indirect, from Γ to a point near k = (0.54, 0.02, −0.26). Both edges of the gap belong to the majority spin. The least direct gap within one spin lies at a point near k = (0.25, 0, −0.11). Here k is in the reciprocal axes of the conventional cell."]}, "run_times": {"relaxation_and_ground_state": ["The learned potential PET-OMat, first guess at the structure, which DFT may not use (12 atoms): 10 s on 4 vCPUs (AMD EPYC).", "r²SCAN+U single point, 17 runs: from 7 s (12 atoms, 72 k-points, light settings) to 40 s (24 atoms, 45 k-points, spin-polarised, light settings) on 4 vCPUs (Intel Xeon), summing to 4.8 min.", "r²SCAN+U single point, 10 runs (spin-polarised): from 7 s (24 atoms, 50 k-points, light settings) to 28 s (12 atoms, 336 k-points) on 16 vCPUs (Intel Xeon), summing to 2.8 min.", "r²SCAN+U search for the lowest filling of the orbitals, 3 runs (12 atoms, spin-polarised, light settings): from 20 s to 1.7 min (both of those: 24 k-points) on 4 vCPUs (Intel Xeon), summing to 2.9 min.", "r²SCAN+U relaxation (12 atoms, 72 k-points, spin-polarised, 7 steps): 9 s on 16 vCPUs (Intel Xeon).", "r²SCAN+U single point with band energies, 2 runs (12 atoms, 336 k-points, spin-polarised): 19 s (bands at 26 k-points) and 20 s (bands at 156 k-points) on 16 vCPUs (Intel Xeon).", "Together these used 89 vCPU-minutes."]}}